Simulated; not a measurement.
{"formula": "Ba3CaPd", "space_group": "Pm-3m", "property": "Bader charges", "method": {"name": "r²SCAN, with Bader's analysis of the density", "program": "our DFT code", "known_error": "In our tests on over 100 crystals, our DFT code's and VASP's mean charges of an element differed by 0.01 e in the median, and by about 0.3 e at most, in perchlorates, where our DFT code's match a calculation with all the electrons."}, "notes": ["A Bader charge is not an oxidation state: in a salt it's usually smaller, and in an alloy it also counts how the atoms share the space.", "Our own script averages the atoms' charges, and gives any maximum of the density on a bond between two like atoms of a non-metal or metalloid to those atoms.", "Electrons between the atoms, as in an electride, count as an atom's unless the density has a maximum there."], "values": {"mean_charges_e": {"Ba": 0.92, "Ca": -1.1, "Pd": -1.66}, "mean_basin_volumes_Å3": {"Ba": 41.0, "Ca": 87.7, "Pd": 42.7}}, "structure": {"cell": {"a": 6.328}, "sites": [["Ba", "3c", 0, 0.5, 0.5], ["Ca", "1a", 0, 0, 0], ["Pd", "1b", 0.5, 0.5, 0.5]], "relaxed_in": "r²SCAN", "starting_structure": "a calculated one from the Alexandria database"}, "ground_state": {"method": "r²SCAN", "program": "our DFT code", "energy_above_hull_meV_per_atom": 58, "magnetic_order": "none"}, "run_times": {"this_property": ["Our DFT code, r²SCAN single point with Bader charges (5 atoms, 500 k-points): 10 s on 4 vCPUs (AMD EPYC)."]}}